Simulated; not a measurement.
{"formula": "PbAl2S4", "space_group": "Cccm", "property": "infrared spectrum", "method": {"name": "r²SCAN, from the harmonic vibrations at Γ and the Born charges", "program": "dft", "known_error": "In our tests of r²SCAN on 200 measured infrared and Raman lines of 41 crystals, half of the frequencies were within 1.6% and nine in ten within 7%, soft ones worst, but no intensity was compared with a measurement."}, "notes": ["By symmetry, the optical modes are 5Ag + 6B1g + 5B2g + 5B3g, seen in Raman spectra alone; 3B1u + 6B2u + 6B3u, seen in infrared spectra alone; and 3Au, seen in neither.", "Only a few kinds of bond are examined in naming a mode's motion, so it may also stretch others.", "The lines are at their harmonic, transverse frequencies. Stability away from Γ wasn't calculated. Intensities are areas, averaged over directions and for a mole of the formula as it's written. A relative one has the largest as 100, and is null where symmetry forbids the line. Brackets give the direction of the field that is absorbed. Only the main shares of the kinetic energy are given.", "The values leave out spin–orbit coupling.", "The remaining notes are on the crystal's structure and ground state.", "A real form can lie above another if it is made at high pressure or temperature. DFT can also misrank two forms, as r²SCAN puts rutile above anatase, and hcp Co above bcc.", "The gap in r²SCAN is typically 20 to 30% too narrow, by our tests.", "With spin–orbit coupling a gap in r²SCAN is usually too narrow, so it needn't be nearer the real one than the gap without."], "caution": "Some of these results are doubtful; see the notes after them.", "structure": {"cell": {"a": 5.94, "b": 10.487, "c": 10.517}, "sites": [["Pb", "4a", 0, 0, 0.25], ["Al", "8l", 0.0011, 0.2611, 0], ["S", "8k", 0.25, 0.25, 0.1626], ["S", "8l", 0.2329, 0.912, 0]], "relaxed_in": "r²SCAN", "starting_structure": "a calculated one from the Materials Project"}, "values": {"infrared_active_lines": 15, "strongest_line_cm-1": 396, "its_intensity_km_per_mol": 807, "total_intensity_km_per_mol": 3586, "highest_polar_longitudinal_frequency_cm-1": 513, "lines": [{"frequency_cm-1": 13, "symmetry": "B2g", "relative_intensity": null, "raman_active": true, "kinetic_energy": "Pb 99%"}, {"frequency_cm-1": 23, "symmetry": "B3g", "relative_intensity": null, "raman_active": true, "kinetic_energy": "Pb 100%"}, {"frequency_cm-1": 41, "symmetry": "B2u (∥ b)", "relative_intensity": 31, "raman_active": false, "kinetic_energy": "Pb 44%, S 41%, Al 15%"}, {"frequency_cm-1": 43, "symmetry": "B3u (∥ a)", "relative_intensity": 9, "raman_active": false, "kinetic_energy": "S 45%, Pb 33%, Al 23%"}, {"frequency_cm-1": 56, "symmetry": "B1u (∥ c)", "relative_intensity": 30, "raman_active": false, "kinetic_energy": "Pb 47%, S 38%"}, {"frequency_cm-1": 73, "symmetry": "B3u (∥ a)", "relative_intensity": 0, "raman_active": false, "kinetic_energy": "S 63%, Al 23%"}, {"frequency_cm-1": 85, "symmetry": "B1g", "relative_intensity": null, "raman_active": true, "kinetic_energy": "Pb 100%"}, {"frequency_cm-1": 88, "symmetry": "B2u (∥ b)", "relative_intensity": 1, "raman_active": false, "kinetic_energy": "S 66%, Al 31%"}, {"frequency_cm-1": 100, "symmetry": "B3g", "relative_intensity": null, "raman_active": true, "kinetic_energy": "S 97%"}, {"frequency_cm-1": 116, "symmetry": "Au", "relative_intensity": null, "raman_active": false, "kinetic_energy": "S 60%, Al 40%"}, {"frequency_cm-1": 124, "symmetry": "B2g", "relative_intensity": null, "raman_active": true, "kinetic_energy": "S 97%"}, {"frequency_cm-1": 144, "symmetry": "B3g", "relative_intensity": null, "raman_active": true, "kinetic_energy": "S 72%, Al 28%"}, {"frequency_cm-1": 163, "symmetry": "B2g", "relative_intensity": null, "raman_active": true, "kinetic_energy": "S 100%"}, {"frequency_cm-1": 174, "symmetry": "B3g", "relative_intensity": null, "raman_active": true, "kinetic_energy": "S 88%"}, {"frequency_cm-1": 174, "symmetry": "B2g", "relative_intensity": null, "raman_active": true, "kinetic_energy": "S 54%, Al 46%"}, {"frequency_cm-1": 175, "symmetry": "B1g", "relative_intensity": null, "raman_active": true, "kinetic_energy": "Al 51%, S 49%"}, {"frequency_cm-1": 181, "symmetry": "Ag", "relative_intensity": null, "raman_active": true, "kinetic_energy": "Al 51%, S 49%"}, {"frequency_cm-1": 200, "symmetry": "B3u (∥ a)", "relative_intensity": 4, "raman_active": false, "kinetic_energy": "S 90%"}, {"frequency_cm-1": 202, "symmetry": "B2u (∥ b)", "relative_intensity": 14, "raman_active": false, "kinetic_energy": "S 88%"}, {"frequency_cm-1": 203, "symmetry": "B1u (∥ c)", "relative_intensity": 16, "raman_active": false, "kinetic_energy": "S 89%"}, {"frequency_cm-1": 205, "symmetry": "Au", "relative_intensity": null, "raman_active": false, "kinetic_energy": "S 98%"}, {"frequency_cm-1": 288, "symmetry": "Ag", "relative_intensity": null, "raman_active": true, "kinetic_energy": "S 69%, Al 31%"}, {"frequency_cm-1": 289, "symmetry": "B1g", "relative_intensity": null, "raman_active": true, "kinetic_energy": "S 74%, Al 26%"}, {"frequency_cm-1": 308, "symmetry": "B3u (∥ a)", "relative_intensity": 0, "raman_active": false, "kinetic_energy": "S 100%"}, {"frequency_cm-1": 315, "symmetry": "B2u (∥ b)", "relative_intensity": 2, "raman_active": false, "kinetic_energy": "S 99%"}, {"frequency_cm-1": 360, "symmetry": "B1g", "relative_intensity": null, "raman_active": true, "kinetic_energy": "S 78%, Al 22%", "motion": "stretches Al–S"}, {"frequency_cm-1": 361, "symmetry": "Ag", "relative_intensity": null, "raman_active": true, "kinetic_energy": "S 76%, Al 24%", "motion": "stretches Al–S"}, {"frequency_cm-1": 366, "symmetry": "B3g", "relative_intensity": null, "raman_active": true, "kinetic_energy": "Al 57%, S 43%", "motion": "stretches Al–S"}, {"frequency_cm-1": 374, "symmetry": "B2g", "relative_intensity": null, "raman_active": true, "kinetic_energy": "Al 51%, S 49%", "motion": "stretches Al–S"}, {"frequency_cm-1": 380, "symmetry": "B1g", "relative_intensity": null, "raman_active": true, "kinetic_energy": "S 73%, Al 27%", "motion": "stretches Al–S"}, {"frequency_cm-1": 381, "symmetry": "Ag", "relative_intensity": null, "raman_active": true, "kinetic_energy": "S 75%, Al 25%", "motion": "stretches Al–S"}, {"frequency_cm-1": 396, "symmetry": "B3u (∥ a)", "relative_intensity": 100, "raman_active": false, "kinetic_energy": "Al 66%, S 34%", "motion": "stretches Al–S"}, {"frequency_cm-1": 397, "symmetry": "B2u (∥ b)", "relative_intensity": 29, "raman_active": false, "kinetic_energy": "Al 64%, S 36%", "motion": "stretches Al–S"}, {"frequency_cm-1": 445, "symmetry": "B1u (∥ c)", "relative_intensity": 78, "raman_active": false, "kinetic_energy": "Al 60%, S 40%", "motion": "stretches Al–S"}, {"frequency_cm-1": 448, "symmetry": "B3u (∥ a)", "relative_intensity": 75, "raman_active": false, "kinetic_energy": "Al 65%, S 35%", "motion": "stretches Al–S"}, {"frequency_cm-1": 454, "symmetry": "B2u (∥ b)", "relative_intensity": 54, "raman_active": false, "kinetic_energy": "Al 63%, S 37%", "motion": "stretches Al–S"}, {"frequency_cm-1": 487, "symmetry": "Au", "relative_intensity": null, "raman_active": false, "kinetic_energy": "Al 59%, S 41%", "motion": "stretches Al–S"}, {"frequency_cm-1": 511, "symmetry": "Ag", "relative_intensity": null, "raman_active": true, "kinetic_energy": "Al 69%, S 31%", "motion": "stretches Al–S"}, {"frequency_cm-1": 513, "symmetry": "B1g", "relative_intensity": null, "raman_active": true, "kinetic_energy": "Al 74%, S 26%", "motion": "stretches Al–S"}]}, "ground_state": {"method": "r²SCAN", "program": "dft", "energy_above_hull_meV_per_atom": 12, "magnetic_order": "none"}, "notes_on_the_results": {"notes": ["The Born charges, as means over directions and each element's atoms, are 4.03 for Pb, 2.47 for Al and −2.24 for S. A line's dipole needn't follow from the mean Born charges, since their principal values run from 2.55 to 4.80 for Pb, from 2.00 to 3.37 for Al and from −2.92 to −1.52 for S.", "The lowest vibration at Γ, at 13 cm⁻¹, is too near zero to tell whether the crystal would distort.", "The remaining notes are on the crystal's structure and ground state.", "The crystal lies 12 meV per atom above another structure of this formula, one built by analogy with a form of SrAl₂S₄, in space group Fddd."]}, "run_times": {"this_property": ["r²SCAN DFPT Γ-point phonons, permittivity and Born charges with their ground state (14 atoms, 32 k-points, further k-points of its own for the field's response): 33 s on 16 vCPUs (AMD EPYC).", "r²SCAN DFPT Γ-point phonons with their ground state (14 atoms, 108 k-points): 35 s on 16 vCPUs (AMD EPYC).", "Together these used 18 vCPU-minutes."]}}